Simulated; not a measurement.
{"formula": "TiBr4", "space_group": "Pa-3", "property": "relaxed structure and ground state", "method": {"name": "r²SCAN0", "program": "dft", "in_general": "The crystal is relaxed with density functional theory in a plane-wave PAW code, using r²SCAN0, a hybrid of r²SCAN with a quarter of exact exchange, with spin. DFT starts from a learned potential's guess (PET-MAD or PET-OMat) where that lies near the starting structure, and from the starting structure too where the guess goes far. A few collinear magnetic orders are tried wherever a moment survives, and the relaxation keeps the starting symmetry unless such an order lowers it. All this is at 0 K, for perfectly ordered crystals, without zero-point energy, spin–orbit coupling, a Hubbard U or long-range dispersion forces. Here r²SCAN relaxes each crystal first and searches its magnetic orders. r²SCAN0 then relaxes it again on a coarser k-mesh, and its energy is corrected to the usual mesh by the change that r²SCAN shows between the two. In HSE06, where we tested it, that leaves an error of about 2 meV per atom in an insulator, and up to 20 in a metal. Where both functionals give a crystal no moments and a gap of over 0.15 eV, and r²SCAN shows that the coarser mesh displaces its structure, that is corrected in the same way.", "caveats": ["r²SCAN0 is meant for wide gaps. In our tests, those that it put under 5 eV were 0.8 eV too wide on average."]}, "structure": {"cell": {"a": 11.495}, "sites": [["Ti", "8c", 0.1299, 0.1299, 0.1299], ["Br", "8c", 0.2459, 0.2459, 0.2459], ["Br", "24d", 0.0109, 0.246, 0.017]], "relaxed_in": "r²SCAN0", "starting_structure": "a measured one from the Crystallography Open Database", "before_relaxation": {"space_group": "Pa-3", "cell": {"a": 11.258}, "sites": [["Ti", "8c", 0.1311, 0.1311, 0.1311], ["Br", "8c", 0.248, 0.248, 0.248], ["Br", "24d", 0.0094, 0.2482, 0.0165]]}}, "values": {"volume_Å3_per_atom": 37.97, "density_g_per_cm3": 3.21, "band_gap_eV": 4.99, "least_direct_gap_eV": 4.99, "magnetic_order": "none"}, "measured": ["Measured at an unlisted temperature: a = 11.258 Å (Zhurnal Neorganicheskoi Khimii 35, 882, 1990; COD 1535632). The relaxed volume is 6.5% larger. In the measured cell, the relaxed fractional coordinates put every atom within 0.05 Å of its measured place."], "notes_on_the_results": {"notes": ["Relaxed TiBr₄: space group Pa-3, 40 atoms in the primitive cell, 37.97 Å³ per atom, 3.21 g/cm³", "Neighbours: Ti has 4 Br at 2.31 Å [TiBr₄ tetrahedron]. Br1 has 1 Ti at 2.31 Å. Br2 has 1 Ti at 2.31 Å.", "The strongest bonds, judged by their lengths, form separate TiBr₄ groups, and the shortest contact between those is Br–Br at 4.09 Å.", "Formation energy: −1.447 eV per atom, from ω-Ti (space group P6/mmm; r²SCAN0 puts this form 25 meV per atom lower than hcp Ti) and solid Br₂ (space group Cmce).", "Magnetism: no moments.", "r²SCAN had relaxed the crystal to 37.87 Å³ per atom.", "Band gap (r²SCAN0): 4.99 eV, direct, at Γ. On this structure r²SCAN's gap is 3.12 eV, and direct. r²SCAN0 is meant for wide gaps. In our tests, those that it put under 5 eV were 0.8 eV too wide on average."]}, "run_times": {"this_calculation": ["The learned potential PET-MAD, first guess at the structure, which DFT may not use (40 atoms): 17 s on 4 vCPUs (AMD EPYC).", "r²SCAN single point, 2 runs (40 atoms): 10 s (32 k-points) and 38 s (2×2×2 k-mesh, spin-polarised) on 16 vCPUs (Intel Xeon).", "r²SCAN single point (40 atoms, 4 k-points): 8 s on 4 vCPUs (AMD EPYC).", "r²SCAN relaxation, 2 runs (40 atoms): 9 s (32 k-points, 2 steps) and 10 s (2×2×2 k-mesh, 5 steps) on 16 vCPUs (AMD EPYC).", "r²SCAN0 relaxation (40 atoms, 4 k-points, 3 steps): 72 s on 32 vCPUs (Intel Xeon).", "r²SCAN single point with band energies, 2 runs (40 atoms, 2×2×2 k-mesh): 7 s (bands at 2 k-points) and 16 s (bands at 18 k-points) on 16 vCPUs (AMD EPYC).", "r²SCAN0 single point (40 atoms, 4 k-points): 14 s on 32 vCPUs (AMD EPYC).", "Together these used 72 vCPU-minutes."]}}